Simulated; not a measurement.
{"material": "amorphous SiO₂/largely crystalline HfO₂ with an oxide layer of 50% Ba and 50% Bi", "family": "dipole layers between amorphous silica and largely crystalline hafnia", "design": {"dopant": "Ba", "codopant": "Bi", "share": 50}, "added_cations_1e14_per_cm2": {"Ba": 3.63, "Bi": 3.63}, "method": "Learned potentials made this structure. NEP89 quenched the two films, and PET-MAD relaxed them, and then, with every mass set to 25 u, melted the middle of the stack at 5000 K, held it at 3200 K for 4.5 ps, cooled it to 1400 K in 9 ps and then to 100 K, and relaxed it. r²SCAN at 500 eV (PAW, Γ point, dipole correction) then relaxed it for up to 12 steps, towards 0.12 eV/Å. Atoms tagged 0 stayed where the potentials put them, and those tagged 2 moved as one body. The undoped stacks' and crystalline oxides' values were calculated beforehand in the DFT code, with the same PAW files. A threshold shift is the vacuum step of a blank, which is the same stack with a layer of HfO₂, less this stack's.", "check_against_measurements": "This method missed its check: for six elements, differences between mean shifts were 0.32 V off, where 0.25 was allowed and predicting no change gives 0.44. That supports a large change's direction, and not its size. The other quantities are unchecked. No measured shift was compared for Ba. No measured shift was compared for Bi.", "limits": "There is no silicon channel, gate metal or fixed charge, and the layer was put at the interface by hand. The potentials have no explicit long-range electrostatics. PET-MAD's energies favour large dipoles more than r²SCAN's do, so it probably exaggerates differences between layers. The slab's free faces can set its gap. The melt's height is fixed by an assumed volume for each oxide, which the added thickness mostly repeats.", "note": "This is one small glass. Its step scatters from glass to glass by 0.6 to 1.2 V, depending on the layer, so only the mean of many is a prediction. A state's shares are as the DFT code divides it among the atoms, and another division would give other shares.", "zero_of_the_shifts": "The blank only adds HfO₂ to HfO₂, which should shift nothing, yet its vacuum step lies 0.26 ± 0.05 V from that of the stack with no layer, for an unknown cause. So the zero of these shifts is unsure by about that much, and those from the blank were mostly more negative than the measured ones.", "threshold_shift_of_all_cells_V": {"mean": -1.156, "standard_error": 0.077, "cells": 127, "mean_from_the_stack_with_no_layer": -0.893}, "r2SCAN": {"vacuum_step_hafnia_less_silica_eV": -0.366, "slab_gap_eV": 3.526, "highest_filled_state_shares": {"O": 0.93, "Si": 0.0, "Hf": 0.06, "Bi": 0.0, "Ba": 0.01}, "lowest_empty_state_shares": {"O": 0.48, "Si": 0.02, "Hf": 0.04, "Bi": 0.38, "Ba": 0.08}, "threshold_shift_V": -1.578, "largest_force_left_eV_per_angstrom": 0.209, "dopants": {"Ba": {"effective_coordination_number": 5.45, "oxygen_bond_angstrom": 2.661, "share_of_its_oxygens_on_Si": 0.3, "share_of_its_oxygens_on_Hf": 0.7}, "Bi": {"effective_coordination_number": 3.62, "oxygen_bond_angstrom": 2.186, "share_of_its_oxygens_on_Si": 0.21, "share_of_its_oxygens_on_Hf": 0.71}}, "Si_O_Si_bridges": 45, "oxygens_on_one_Si": 6, "O_O_bonds": 0}, "structure_from_the_learned_potentials": {"cell_angstrom": [10.5, 10.5, 30.0], "elements": "O O O O O Si Si O Si Si Si Si O O O O O O Si O O O Si O Si Si O Si Si O O O O O O Si O O O O Si O O O O Si Si Si O O O Si Si Si O O O O O O O Si O O O Si O O Si Si O O Hf Hf O Hf Hf O Hf O O O O O Hf O O O O Hf O O Hf Hf Hf Hf Hf O Hf O O Hf Hf O O O O O O O O Hf O O Hf O Hf O O O O O Hf O O Hf O O O O O Hf O O O O Hf O Hf O O O Hf O Bi O O O Bi O O Ba Ba Ba O O Bi Ba Bi O O O", "tags": "111000101010110100111100010011000101110011101011010100111101110001110000212121122211121111122121111122212111222222222221211111122122211121121222111111111111111111", "positions_angstrom": [[7.561, 0.898, 9.93], [1.194, 7.977, 9.73], [10.062, 8.878, 12.932], [3.056, 2.138, 5.458], [9.836, 2.84, 7.751], [6.588, 8.017, 8.708], [9.18, 8.341, 11.675], [6.633, 6.939, 7.504], [2.754, 8.227, 9.448], [5.746, 5.693, 7.016], [5.536, 2.539, 13.397], [9.728, 3.36, 6.197], [9.234, 9.607, 10.655], [2.43, 2.316, 14.497], [7.892, 8.933, 8.553], [2.785, 0.408, 11.428], [4.562, 0.267, 6.626], [6.863, 2.815, 7.691], [6.721, 6.769, 11.666], [1.985, 2.794, 11.804], [4.31, 3.56, 13.006], [6.441, 7.255, 10.116], [1.737, 2.535, 6.292], [1.404, 1.349, 7.368], [3.181, 6.99, 6.871], [0.513, 6.538, 10.06], [0.522, 5.616, 8.7], [4.098, 9.515, 7.492], [10.376, 10.359, 13.602], [4.14, 9.236, 13.003], [2.936, 9.624, 8.644], [5.341, 8.984, 8.381], [10.031, 4.957, 6.322], [0.4, 0.832, 12.384], [1.696, 6.51, 6.47], [1.446, 1.343, 11.289], [3.577, 8.115, 10.813], [5.9, 4.768, 17.34], [3.284, 7.019, 8.506], [5.412, 4.876, 8.377], [4.201, 0.117, 12.164], [0.719, 1.531, 9.854], [7.308, 5.344, 11.951], [1.871, 3.975, 7.06], [2.68, 7.079, 13.13], [6.883, 3.196, 6.096], [1.453, 5.998, 12.866], [2.703, 3.228, 13.184], [3.531, 8.483, 6.37], [4.66, 1.12, 13.386], [0.426, 2.668, 5.336], [3.916, 7.765, 12.336], [5.512, 3.273, 8.491], [0.095, 1.511, 8.324], [9.641, 7.015, 10.798], [7.699, 7.991, 12.227], [1.333, 5.757, 11.243], [2.087, 4.661, 13.577], [6.562, 4.777, 5.967], [5.364, 0.242, 11.059], [6.671, 2.227, 12.231], [8.514, 10.196, 9.346], [9.449, 0.382, 8.226], [4.343, 6.039, 6.291], [8.344, 2.953, 5.489], [6.345, 1.509, 10.772], [5.574, 2.684, 9.981], [5.265, 6.916, 12.467], [0.892, 5.282, 7.162], [4.426, 1.811, 6.249], [4.299, 2.592, 7.672], [5.72, 2.302, 5.401], [7.36, 1.782, 24.234], [7.434, 3.491, 16.73], [2.107, 0.638, 24.653], [0.361, 8.153, 20.446], [3.859, 1.789, 24.233], [5.414, 6.826, 20.815], [0.304, 2.799, 20.556], [2.104, 5.892, 24.661], [0.356, 3.042, 22.654], [9.107, 8.332, 24.602], [1.973, 4.796, 17.058], [0.679, 9.38, 18.866], [3.681, 2.819, 20.579], [5.611, 0.638, 24.656], [0.452, 6.689, 18.788], [8.307, 9.006, 16.154], [2.011, 1.645, 20.839], [7.593, 2.832, 20.509], [9.176, 1.683, 20.739], [0.354, 5.567, 22.846], [3.854, 7.042, 24.231], [2.139, 0.248, 19.283], [9.107, 9.7, 23.124], [5.36, 5.328, 19.294], [7.34, 7.809, 20.646], [5.63, 3.892, 20.838], [9.204, 5.537, 19.142], [5.756, 10.178, 17.006], [9.104, 5.89, 24.664], [0.356, 1.785, 24.234], [5.608, 9.703, 23.128], [7.052, 8.774, 18.879], [5.606, 5.894, 24.66], [2.124, 9.479, 21.004], [9.074, 9.293, 20.969], [2.058, 4.22, 20.959], [7.359, 0.317, 22.836], [5.606, 3.08, 24.608], [9.108, 3.077, 24.616], [2.106, 9.706, 23.125], [2.103, 8.333, 24.597], [0.356, 8.293, 22.644], [7.357, 7.039, 24.233], [0.356, 0.32, 22.838], [9.106, 4.449, 23.141], [7.366, 3.04, 22.655], [5.603, 8.334, 24.603], [5.566, 9.418, 20.927], [3.857, 8.294, 22.645], [6.719, 1.338, 19.569], [2.075, 5.466, 19.193], [2.093, 6.917, 20.694], [0.591, 1.668, 18.808], [5.482, 10.376, 18.983], [0.331, 4.15, 18.951], [7.361, 8.289, 22.646], [3.856, 5.566, 22.848], [2.296, 1.185, 17.126], [3.86, 0.32, 22.84], [5.607, 4.454, 23.138], [2.108, 3.08, 24.608], [8.689, 6.557, 17.402], [3.83, 6.578, 18.788], [4.041, 1.28, 19.378], [0.355, 7.041, 24.23], [9.21, 6.881, 20.643], [3.793, 8.038, 20.5], [9.105, 0.633, 24.654], [7.895, 1.562, 16.625], [7.359, 5.566, 22.847], [2.104, 4.453, 23.137], [3.858, 3.042, 22.651], [7.213, 0.135, 15.295], [3.695, 4.048, 19.036], [1.04, 10.044, 14.717], [8.843, 4.257, 15.731], [6.955, 7.662, 17.076], [7.227, 6.087, 19.42], [3.682, 9.311, 18.908], [8.974, 0.156, 18.608], [8.951, 4.05, 13.239], [4.033, 4.964, 15.713], [8.108, 3.656, 18.647], [0.099, 6.236, 13.626], [0.782, 2.982, 17.048], [0.063, 7.403, 16.021], [2.911, 0.378, 15.372], [9.152, 4.256, 20.987], [9.118, 0.622, 14.206], [6.178, 2.994, 14.784]]}, "structure_after_r2SCAN": {"cell_angstrom": [10.5, 10.5, 30.0], "elements": "O O O O O Si Si O Si Si Si Si O O O O O O Si O O O Si O Si Si O Si Si O O O O O O Si O O O O Si O O O O Si Si Si O O O Si Si Si O O O O O O O Si O O O Si O O Si Si O O Hf Hf O Hf Hf O Hf O O O O O Hf O O O O Hf O O Hf Hf Hf Hf Hf O Hf O O Hf Hf O O O O O O O O Hf O O Hf O Hf O O O O O Hf O O Hf O O O O O Hf O O O O Hf O Hf O O O Hf O Bi O O O Bi O O Ba Ba Ba O O Bi Ba Bi O O O", "tags": "111000101010110100111100010011000101110011101011010100111101110001110000212121122211121111122121111122212111222222222221211111122122211121121222111111111111111111", "positions_angstrom": [[7.55, 0.922, 9.832], [1.127, 8.022, 9.621], [10.082, 8.785, 12.839], [3.056, 2.138, 5.458], [9.836, 2.84, 7.751], [6.588, 8.017, 8.708], [9.126, 8.312, 11.632], [6.633, 6.939, 7.504], [2.709, 8.23, 9.427], [5.746, 5.693, 7.016], [5.521, 2.701, 13.142], [9.728, 3.36, 6.197], [9.168, 9.616, 10.659], [2.592, 2.47, 14.424], [7.892, 8.933, 8.553], [2.783, 0.515, 11.404], [4.562, 0.267, 6.626], [6.863, 2.815, 7.691], [6.635, 6.78, 11.663], [1.803, 2.855, 11.791], [4.275, 3.599, 12.602], [6.4, 7.263, 10.107], [1.737, 2.535, 6.292], [1.404, 1.349, 7.368], [3.181, 6.99, 6.871], [0.474, 6.588, 10.015], [0.522, 5.616, 8.7], [4.098, 9.515, 7.492], [10.293, 10.27, 13.556], [4.161, 9.321, 12.944], [2.936, 9.624, 8.644], [5.341, 8.984, 8.381], [10.031, 4.957, 6.322], [0.356, 0.783, 12.376], [1.696, 6.51, 6.47], [1.384, 1.365, 11.306], [3.478, 8.137, 10.813], [5.553, 4.581, 16.995], [3.284, 7.019, 8.506], [5.412, 4.876, 8.377], [4.205, 0.204, 12.111], [0.668, 1.54, 9.857], [7.2, 5.352, 11.96], [1.871, 3.975, 7.06], [2.582, 7.228, 13.156], [6.883, 3.196, 6.096], [1.413, 6.085, 12.824], [2.713, 3.308, 13.059], [3.531, 8.483, 6.37], [4.727, 1.236, 13.271], [0.426, 2.668, 5.336], [3.846, 7.843, 12.339], [5.512, 3.273, 8.491], [0.095, 1.511, 8.324], [9.564, 7.01, 10.706], [7.65, 7.975, 12.215], [1.347, 5.893, 11.195], [2.16, 4.772, 13.427], [6.562, 4.777, 5.967], [5.361, 0.239, 10.987], [6.733, 2.261, 12.095], [8.504, 10.2, 9.328], [9.449, 0.382, 8.226], [4.343, 6.039, 6.291], [8.344, 2.953, 5.489], [6.346, 1.496, 10.697], [5.53, 2.673, 9.958], [5.185, 6.97, 12.46], [0.892, 5.282, 7.162], [4.426, 1.811, 6.249], [4.299, 2.592, 7.672], [5.72, 2.302, 5.401], [6.862, 1.645, 23.794], [7.157, 3.372, 16.368], [1.609, 0.501, 24.213], [-0.136, 8.033, 20.047], [3.361, 1.652, 23.794], [4.978, 6.657, 20.398], [-0.174, 2.657, 20.091], [1.606, 5.755, 24.221], [-0.142, 2.905, 22.215], [8.609, 8.195, 24.163], [1.387, 5.101, 16.672], [0.217, 9.217, 18.429], [3.176, 2.707, 20.152], [5.114, 0.501, 24.217], [-0.103, 6.58, 18.494], [7.937, 8.848, 15.896], [1.506, 1.531, 20.4], [7.106, 2.618, 20.121], [8.714, 1.533, 20.329], [-0.144, 5.43, 22.407], [3.357, 6.905, 23.791], [1.661, 0.137, 18.844], [8.61, 9.563, 22.685], [4.922, 5.184, 18.906], [6.825, 7.802, 20.181], [5.149, 3.752, 20.402], [8.707, 5.403, 18.78], [5.027, 10.262, 16.436], [8.607, 5.753, 24.224], [-0.142, 1.648, 23.794], [5.11, 9.566, 22.688], [6.532, 8.722, 18.341], [5.109, 5.757, 24.221], [1.641, 9.33, 20.576], [8.561, 9.183, 20.496], [1.549, 4.099, 20.513], [6.861, 0.18, 22.396], [5.108, 2.943, 24.168], [8.61, 2.94, 24.177], [1.608, 9.569, 22.685], [1.606, 8.196, 24.157], [-0.142, 8.156, 22.204], [6.86, 6.902, 23.793], [-0.142, 0.183, 22.399], [8.608, 4.312, 22.702], [6.868, 2.903, 22.215], [5.105, 8.197, 24.163], [5.116, 9.255, 20.467], [3.36, 8.157, 22.205], [6.271, 1.164, 19.109], [1.603, 5.376, 18.786], [1.644, 6.804, 20.253], [0.098, 1.56, 18.33], [4.985, 10.257, 18.48], [-0.142, 4.045, 18.488], [6.864, 8.152, 22.207], [3.358, 5.429, 22.408], [2.119, 0.932, 16.96], [3.362, 0.183, 22.401], [5.109, 4.317, 22.699], [1.611, 2.942, 24.169], [8.327, 6.141, 16.783], [3.415, 6.43, 18.339], [3.625, 1.091, 19.157], [-0.143, 6.904, 23.791], [8.634, 6.76, 20.255], [3.337, 7.918, 20.073], [8.608, 0.496, 24.215], [7.27, 1.428, 16.267], [6.861, 5.429, 22.407], [1.606, 4.316, 22.698], [3.361, 2.905, 22.212], [6.921, -0.094, 14.889], [3.203, 3.922, 18.562], [0.88, 9.988, 14.711], [8.983, 3.69, 15.657], [6.636, 7.33, 16.685], [6.73, 6.193, 18.747], [3.218, 9.153, 18.467], [8.543, 0.061, 18.167], [8.935, 4.022, 13.065], [3.608, 5.206, 15.641], [7.611, 3.529, 18.33], [0.022, 6.17, 13.55], [0.4, 3.067, 16.582], [-0.091, 7.507, 15.965], [2.932, 0.321, 15.262], [8.656, 4.126, 20.548], [8.922, 0.431, 14.042], [6.193, 3.308, 14.44]]}, "run_times": ["melt and quench of 2 cells with the learned potential PET-MAD, 64 runs (162 atoms): 2,281 to 5,493 s each on 4 vCPUs (AMD EPYC, Intel Xeon).", "r²SCAN relaxation, 128 runs (162 atoms): 98 to 1,058 s each on 16 vCPUs (AMD EPYC, Intel Xeon).", "HSE06 single point, 4 runs (162 atoms): 398 to 1,083 s each on 16 vCPUs (AMD EPYC, Intel Xeon)."]}